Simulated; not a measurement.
{"material": "amorphous SiO₂/largely crystalline HfO₂ with an oxide layer of Mg, at 10.9×10¹⁴ cations/cm²", "family": "thinner and thicker dipole layers between amorphous silica and largely crystalline hafnia", "design": {"dopant": "Mg", "codopant": null, "share": 50, "cations": 12}, "added_cations_1e14_per_cm2": {"Mg": 10.88}, "method": "Learned potentials made this structure. NEP89 quenched the two films, and PET-MAD relaxed them, and then, with every mass set to 25 u, melted the middle of the stack at 5000 K, held it at 3200 K for 4.5 ps, cooled it to 1400 K in 9 ps and then to 100 K, and relaxed it. r²SCAN at 500 eV (PAW, Γ point, dipole correction) then relaxed it for up to 12 steps, towards 0.12 eV/Å. Atoms tagged 0 stayed where the potentials put them, and those tagged 2 moved as one body. The undoped stacks' and crystalline oxides' values were calculated beforehand in the DFT code, with the same PAW files. A threshold shift is the vacuum step of a blank, which is the same stack with a layer of HfO₂, less this stack's. The blank's layer has as many cations as this one. What HSE06 adds to the blank is taken from a blank with eight. No cell was tested for whether bonds still join the silica to the hafnia.", "check_against_measurements": "At this dose the method failed its check. With La, Al and Y, mean shifts from the blank were 0.37 V off, where predicting no shift gives 0.29, though the three came out in the measured order. From the stack with no layer, which wasn't the check's zero, they were 0.20 V off. The measured values were interpolated or scaled from other doses, and the other elements and quantities are unchecked at this one. Measured with Mg alone, in other stacks: −0.2 V (Ritzenthaler et al., ICICDT 2015) and −0.5 V (Sato et al., VLSI Symposium 2008), both at unknown doses.", "limits": "There is no silicon channel, gate metal or fixed charge, and the layer was put at the interface by hand. The potentials have no explicit long-range electrostatics. PET-MAD's energies favour large dipoles more than r²SCAN's do, so it probably exaggerates differences between layers. The slab's free faces can set its gap. The melt's height is fixed by an assumed volume for each oxide, which the added thickness mostly repeats.", "note": "This is one small glass. Its step scatters from glass to glass by 0.6 to 1.2 V, depending on the layer, so only the mean of many is a prediction. A state's shares are as the DFT code divides it among the atoms, and another division would give other shares.", "zero_of_the_shifts": "The blank only adds HfO₂ to HfO₂, which should shift nothing, yet its vacuum step lies 0.41 ± 0.05 V from that of the stack with no layer, for an unknown cause. So the zero of these shifts is unsure by about that much, and those from the blank were mostly more negative than the measured ones.", "threshold_shift_of_all_cells_V": {"mean": -0.498, "standard_error": 0.091, "cells": 128, "mean_from_the_stack_with_no_layer": -0.088}, "r2SCAN": {"vacuum_step_hafnia_less_silica_eV": -1.25, "slab_gap_eV": 4.397, "highest_filled_state_shares": {"O": 0.95, "Si": 0.0, "Hf": 0.04, "Mg": 0.0}, "lowest_empty_state_shares": {"O": 0.57, "Si": 0.06, "Hf": 0.13, "Mg": 0.24}, "threshold_shift_V": -0.62, "largest_force_left_eV_per_angstrom": 0.074, "dopants": {"Mg": {"effective_coordination_number": 4.03, "oxygen_bond_angstrom": 2.002, "share_of_its_oxygens_on_Si": 0.7, "share_of_its_oxygens_on_Hf": 0.42}}, "Si_O_Si_bridges": 37, "oxygens_on_one_Si": 22, "O_O_bonds": 0}, "structure_from_the_learned_potentials": {"cell_angstrom": [10.5, 10.5, 29.0], "elements": "O Si Si O Si Si O O O O O O O O Si Si O Si O O Si O Si O O O O O O O O O Si Si Si Si O Si O O O O O O O O O Si Si Si O O Si O Si Si Si O O Si O Si O O O O O O O O Si O O O O Hf O Hf Hf O O Hf O O Hf O O O O O O O O O Hf O O O O Hf Hf O Hf Hf Hf O O Hf O Hf O O Hf Hf Hf O Hf O Hf Hf O Hf O O O O O O O O O O O O Hf O O Hf O O Hf Hf O O O O O Mg Mg O O O Mg O O O Mg O Mg O Mg Mg Mg Mg Mg Mg O Mg", "tags": "001111010100100111101010100001111000001110011111100001000101111000001001212112212111211222221112121212211222212222211212111111122121111222211212111111111111111111111111", "positions_angstrom": [[3.792, 8.636, 7.802], [7.759, 6.128, 6.069], [9.902, 1.204, 9.608], [8.794, 9.713, 11.863], [10.438, 8.798, 9.139], [10.168, 9.002, 12.133], [2.529, 9.743, 5.873], [4.25, 6.401, 13.233], [0.84, 8.974, 7.676], [9.634, 7.379, 9.078], [9.82, 1.981, 8.204], [0.315, 0.647, 6.184], [0.537, 8.754, 10.704], [5.934, 2.507, 5.778], [5.158, 8.145, 8.543], [4.987, 0.052, 13.789], [8.967, 2.264, 10.597], [3.172, 1.202, 9.198], [4.45, 10.237, 15.25], [5.305, 6.587, 8.161], [9.865, 4.088, 16.157], [7.894, 6.068, 7.68], [4.222, 4.8, 13.563], [7.062, 10.428, 5.733], [6.56, 3.022, 9.882], [6.581, 5.103, 5.621], [7.075, 1.338, 7.931], [5.059, 8.904, 5.496], [7.426, 7.683, 5.66], [4.988, 8.2, 10.144], [6.5, 6.222, 11.914], [6.221, 0.506, 10.463], [7.933, 3.566, 10.544], [0.003, 4.905, 6.208], [1.467, 10.311, 6.958], [2.9, 5.617, 6.002], [6.392, 8.9, 7.801], [5.436, 4.038, 6.086], [3.743, 3.94, 12.239], [7.888, 3.978, 12.146], [0.705, 1.3, 10.536], [0.161, 3.307, 6.055], [8.515, 2.015, 5.882], [3.932, 5.163, 10.014], [0.681, 10.096, 12.938], [0.611, 2.191, 13.291], [3.057, 2.648, 9.964], [0.315, 0.761, 14.083], [6.101, 1.534, 9.22], [7.073, 1.446, 6.312], [10.377, 5.223, 7.807], [4.625, 1.343, 8.51], [3.629, 8.592, 6.166], [8.67, 4.83, 9.821], [6.535, 8.962, 6.162], [9.963, 1.967, 6.584], [4.356, 5.309, 8.426], [3.807, 0.449, 12.727], [9.2, 5.596, 5.487], [2.927, 4.004, 10.829], [3.139, 10.482, 10.216], [7.062, 5.148, 12.982], [9.532, 10.172, 9.188], [1.372, 5.433, 5.534], [4.016, 4.548, 5.415], [2.956, 5.472, 7.627], [5.168, 4.098, 7.701], [2.117, 0.875, 8.031], [1.552, 0.803, 15.12], [3.246, 7.139, 5.594], [9.157, 5.873, 8.66], [9.331, 0.612, 14.691], [4.301, 7.413, 23.585], [2.603, 4.018, 17.912], [0.804, 10.227, 23.54], [6.097, 10.431, 19.515], [4.251, 9.072, 19.936], [0.803, 3.607, 22.05], [4.304, 8.859, 22.063], [5.992, 6.6, 17.834], [6.055, 5.022, 21.569], [2.571, 5.3, 19.477], [5.97, 9.135, 17.99], [6.327, 1.035, 13.674], [4.302, 3.606, 22.052], [9.625, 4.13, 17.816], [2.571, 1.398, 17.763], [6.055, 10.272, 21.579], [0.802, 4.973, 23.525], [7.801, 10.227, 23.54], [7.805, 4.974, 23.525], [2.553, 5.021, 21.569], [7.887, 3.886, 19.835], [9.501, 9.368, 17.958], [2.647, 0.037, 19.433], [7.8, 2.169, 23.581], [7.733, 6.39, 19.642], [7.8, 7.414, 23.584], [7.704, 1.157, 19.428], [6.052, 6.269, 23.155], [9.493, 7.264, 15.022], [4.301, 2.167, 23.583], [0.803, 8.861, 22.066], [0.975, 2.601, 18.262], [7.855, 2.593, 17.921], [2.554, 2.492, 21.768], [9.553, 7.746, 21.774], [7.803, 8.86, 22.064], [9.552, 10.273, 21.584], [7.706, 7.854, 18.148], [6.052, 7.746, 21.772], [2.552, 10.273, 21.581], [9.552, 6.268, 23.155], [9.551, 1.026, 23.164], [2.552, 6.269, 23.155], [0.829, 9.154, 19.81], [9.511, 5.384, 19.474], [0.803, 2.169, 23.58], [9.618, 0.13, 19.488], [6.052, 1.022, 23.162], [2.68, 9.217, 17.828], [0.743, 7.946, 18.036], [8.064, 8.296, 16.016], [4.476, 1.079, 19.405], [0.812, 3.878, 19.883], [5.812, 4.378, 13.774], [9.748, 1.552, 17.935], [9.552, 2.494, 21.77], [4.307, 10.225, 23.537], [7.745, 6.151, 14.081], [4.304, 4.973, 23.526], [2.606, 6.652, 17.633], [0.487, 8.115, 16.034], [0.939, 1.169, 19.75], [4.333, 7.813, 18.284], [9.554, 5.021, 21.568], [6.051, 2.494, 21.769], [7.801, 3.608, 22.051], [2.553, 7.747, 21.773], [4.279, 3.927, 19.965], [6.051, 5.101, 19.39], [2.553, 1.024, 23.163], [7.812, 9.095, 19.907], [0.803, 7.413, 23.584], [8.498, 3.363, 15.751], [10.338, 5.468, 15.483], [9.488, 6.795, 17.904], [0.236, 2.95, 11.56], [2.21, 5.149, 16.308], [6.035, 3.57, 17.992], [0.84, 6.424, 19.534], [3.192, 4.337, 14.76], [4.707, 9.885, 11.14], [0.807, 3.3, 16.146], [1.416, 4.365, 11.069], [4.285, 6.412, 19.691], [6.124, 7.461, 13.564], [7.317, 1.135, 16.701], [4.761, 6.584, 11.247], [10.039, 7.778, 13.178], [7.186, 0.063, 12.139], [1.973, 2.729, 14.648], [7.613, 1.828, 14.887], [2.842, 10.474, 16.269], [4.198, 2.737, 18.375], [2.055, 0.392, 11.742], [5.687, 9.241, 12.914], [8.704, 10.223, 16.358]]}, "structure_after_r2SCAN": {"cell_angstrom": [10.5, 10.5, 29.0], "elements": "O Si Si O Si Si O O O O O O O O Si Si O Si O O Si O Si O O O O O O O O O Si Si Si Si O Si O O O O O O O O O Si Si Si O O Si O Si Si Si O O Si O Si O O O O O O O O Si O O O O Hf O Hf Hf O O Hf O O Hf O O O O O O O O O Hf O O O O Hf Hf O Hf Hf Hf O O Hf O Hf O O Hf Hf Hf O Hf O Hf Hf O Hf O O O O O O O O O O O O Hf O O Hf O O Hf Hf O O O O O Mg Mg O O O Mg O O O Mg O Mg O Mg Mg Mg Mg Mg Mg O Mg", "tags": "001111010100100111101010100001111000001110011111100001000101111000001001212112212111211222221112121212211222212222211212111111122121111222211212111111111111111111111111", "positions_angstrom": [[3.792, 8.636, 7.802], [7.759, 6.128, 6.069], [9.924, 1.163, 9.575], [8.92, 9.557, 11.817], [10.448, 8.772, 9.092], [10.333, 8.891, 12.009], [2.529, 9.743, 5.873], [4.465, 6.315, 13.205], [0.84, 8.974, 7.676], [9.6, 7.379, 9.067], [9.82, 1.981, 8.204], [0.315, 0.647, 6.184], [0.652, 8.681, 10.574], [5.934, 2.507, 5.778], [5.158, 8.145, 8.543], [5.191, -0.002, 13.68], [8.969, 2.171, 10.568], [3.172, 1.21, 9.191], [4.744, 10.117, 15.154], [5.305, 6.587, 8.161], [10.147, 3.99, 15.803], [7.894, 6.068, 7.68], [4.46, 4.71, 13.474], [7.062, 10.428, 5.733], [6.573, 3.005, 9.887], [6.581, 5.103, 5.621], [7.075, 1.338, 7.931], [5.059, 8.904, 5.496], [7.426, 7.683, 5.66], [5.02, 8.195, 10.14], [6.695, 6.16, 11.859], [6.26, 0.458, 10.4], [7.982, 3.504, 10.505], [0.003, 4.905, 6.208], [1.467, 10.311, 6.958], [2.9, 5.617, 6.002], [6.392, 8.9, 7.801], [5.436, 4.038, 6.086], [3.956, 3.857, 12.154], [8.062, 3.889, 12.107], [0.75, 1.309, 10.444], [0.161, 3.307, 6.055], [8.515, 2.015, 5.882], [3.984, 5.178, 10.015], [0.841, 9.977, 12.796], [0.983, 2.019, 13.031], [3.053, 2.668, 9.935], [0.508, 0.669, 13.9], [6.103, 1.527, 9.209], [7.073, 1.446, 6.312], [10.377, 5.223, 7.807], [4.625, 1.343, 8.51], [3.629, 8.592, 6.166], [8.711, 4.772, 9.786], [6.535, 8.962, 6.162], [9.963, 1.967, 6.584], [4.356, 5.309, 8.426], [3.94, 0.459, 12.731], [9.2, 5.596, 5.487], [3.024, 4.011, 10.829], [3.168, 10.517, 10.238], [7.265, 5.084, 12.926], [9.533, 10.139, 9.166], [1.372, 5.433, 5.534], [4.016, 4.548, 5.415], [2.956, 5.472, 7.627], [5.168, 4.098, 7.701], [2.117, 0.875, 8.031], [1.712, 0.662, 14.955], [3.246, 7.139, 5.594], [9.157, 5.873, 8.66], [9.494, 0.649, 14.412], [4.6, 7.375, 23.187], [2.826, 3.984, 17.526], [1.102, 10.189, 23.142], [6.389, 10.404, 19.116], [4.559, 9.044, 19.546], [1.102, 3.569, 21.652], [4.602, 8.821, 21.665], [6.26, 6.554, 17.438], [6.354, 4.984, 21.17], [2.844, 5.26, 19.085], [6.264, 9.084, 17.61], [6.503, 0.984, 13.49], [4.601, 3.568, 21.654], [9.903, 4.069, 17.452], [2.874, 1.362, 17.399], [6.354, 10.234, 21.18], [1.101, 4.935, 23.127], [8.099, 10.189, 23.142], [8.104, 4.936, 23.127], [2.852, 4.983, 21.171], [8.177, 3.85, 19.451], [9.765, 9.321, 17.572], [2.954, 0.015, 19.072], [8.099, 2.131, 23.183], [8.019, 6.351, 19.246], [8.099, 7.376, 23.186], [7.995, 1.131, 19.11], [6.35, 6.231, 22.757], [9.781, 7.163, 14.836], [4.599, 2.129, 23.185], [1.102, 8.823, 21.667], [1.254, 2.538, 17.904], [8.139, 2.572, 17.622], [2.852, 2.454, 21.37], [9.852, 7.708, 21.376], [8.101, 8.822, 21.666], [9.85, 10.235, 21.186], [7.972, 7.813, 17.776], [6.35, 7.708, 21.374], [2.851, 10.235, 21.183], [9.85, 6.23, 22.757], [9.85, 0.988, 22.766], [2.851, 6.231, 22.757], [1.088, 9.114, 19.443], [9.788, 5.344, 19.079], [1.101, 2.131, 23.182], [9.9, 0.08, 19.109], [6.351, 0.984, 22.764], [2.924, 9.153, 17.52], [1.022, 7.917, 17.69], [8.282, 8.277, 15.644], [4.777, 1.055, 19.026], [1.095, 3.844, 19.503], [6.036, 4.284, 13.703], [10.008, 1.511, 17.595], [9.85, 2.456, 21.372], [4.605, 10.187, 23.139], [7.998, 6.054, 14.003], [4.602, 4.935, 23.128], [2.876, 6.616, 17.276], [0.813, 8.075, 15.692], [1.234, 1.119, 19.38], [4.612, 7.774, 17.906], [9.852, 4.983, 21.17], [6.349, 2.456, 21.371], [8.1, 3.57, 21.653], [2.852, 7.709, 21.375], [4.551, 3.895, 19.551], [6.316, 5.078, 18.993], [2.851, 0.986, 22.765], [8.104, 9.059, 19.512], [1.101, 7.375, 23.186], [8.748, 3.358, 15.379], [10.732, 5.363, 15.184], [9.746, 6.73, 17.442], [0.322, 2.974, 11.464], [2.354, 5.156, 15.951], [6.32, 3.557, 17.613], [1.093, 6.386, 19.139], [3.454, 4.185, 14.64], [4.738, 9.875, 11.11], [1.023, 3.121, 15.8], [1.537, 4.408, 11.153], [4.568, 6.383, 19.307], [6.452, 7.463, 13.525], [7.518, 1.116, 16.431], [4.929, 6.584, 11.25], [10.269, 7.608, 12.979], [7.332, -0.026, 11.971], [2.318, 2.547, 14.445], [7.779, 1.851, 14.622], [3.058, 10.352, 15.982], [4.482, 2.703, 17.956], [2.15, 0.576, 11.758], [5.828, 9.181, 12.787], [8.86, 10.195, 16.022]]}, "run_times": ["melt and quench of 2 cells with the learned potential PET-MAD, 64 runs (168 atoms): 2,048 to 5,435 s each on 4 vCPUs (AMD EPYC, Intel Xeon).", "r²SCAN relaxation, 128 runs (168 atoms): 111 to 1,016 s each on 16 vCPUs (AMD EPYC, Intel Xeon).", "HSE06 single point, 4 runs (168 atoms): 385 to 671 s each on 16 vCPUs (AMD EPYC, Intel Xeon)."]}